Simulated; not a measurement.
{"formula": "Y2Ti4Co3N3", "space_group": "C2/c", "property": "Bader charges", "method": {"name": "r²SCAN, with Bader's analysis of the density", "program": "our DFT code", "known_error": "In our tests on over 100 crystals, our DFT code's and VASP's mean charges of an element differed by 0.01 e in the median, and by about 0.3 e at most, in perchlorates, where our DFT code's match a calculation with all the electrons."}, "notes": ["A Bader charge is not an oxidation state: in a salt it's usually smaller, and in an alloy it also counts how the atoms share the space.", "Our own script averages the atoms' charges, and gives any maximum of the density on a bond between two like atoms of a non-metal or metalloid to those atoms.", "Electrons between the atoms, as in an electride, count as an atom's unless the density has a maximum there.", "The remaining notes are on the crystal's structure and ground state.", "r²SCAN can give a metal moments that are too large, or that the real one lacks, and can choose the wrong order.", "r²SCAN puts the magnetic metals Cr, Fe and Co too low in energy beside many of their compounds, so this crystal's energy above the hull may be too high."], "structure": {"cell": {"a": 9.209, "b": 5.348, "c": 13.293, "beta": 103.7}, "sites": [["Y", "8f", 0.04, 0.0823, 0.8778], ["Ti", "8f", 0.1126, 0.4104, 0.0871], ["Ti", "8f", 0.2237, 0.4189, 0.4127], ["Co", "4e", 0, 0.4201, 0.25], ["Co", "8f", 0.2489, 0.1652, 0.2502], ["N", "4c", 0.25, 0.25, 0], ["N", "8f", 0.0874, 0.2626, 0.4998]], "relaxed_in": "r²SCAN", "starting_structure": "a calculated one from the Open Quantum Materials Database"}, "values": {"mean_charges_e": {"Y": 1.66, "Ti": 1.47, "Co": -1.21, "N": -1.86}, "mean_basin_volumes_Å3": {"Y": 13.9, "Ti": 9.6, "Co": 18.7, "N": 12.2}}, "ground_state": {"method": "r²SCAN", "program": "our DFT code", "energy_above_hull_meV_per_atom": 138, "magnetic_order": "antiferromagnetic"}, "run_times": {"this_property": ["Our DFT code, r²SCAN single point with Bader charges (24 atoms, 300 k-points, spin-polarised): 12 min on 16 vCPUs (Intel Xeon)."]}}